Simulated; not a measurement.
{"formula": "Li6Zr6HCl18", "space_group": "P1", "property": "vacancy", "of": {"defect": "Zr vacancy", "site": ["Zr", "1a", 0.641, 0.6765, 0.2137], "charge": 0}, "method": {"name": "r²SCAN supercell, relaxed in a fixed cell", "program": "dft", "known_error": "In 25 pure metals the vacancy's energy was 0.3 eV from the measured one on average and up to 1.1 eV off, and five vacancies other than O's in compounds with a gap were 0.2 to 1.1 eV too low; no alloy or metallic compound was checked, and of magnetic compounds only two oxides, whose O vacancies were 0.3 and 0.9 eV too high."}, "notes": ["It is in a ferromagnetic supercell of 62 atoms that repeats every 11.0 Å.", "In the compound the chemical potential of Zr is at most its element's, and wherever it is lower, the vacancy costs less by as much.", "Only the neutral defect was calculated, though in a crystal with a gap a charged one may cost less.", "An element's sites are numbered in the order in which the structure lists them.", "The remaining notes are on the crystal's structure and ground state.", "r²SCAN can choose the wrong magnetic order, or give one to a crystal that really has none."], "caution": "The crystal's structure or ground state is in some doubt; see the notes after the results.", "structure": {"cell": {"a": 8.899, "b": 9.686, "c": 9.702, "alpha": 110.86, "beta": 107.85, "gamma": 107.77}, "sites": [["Li", "1a", 0, 0, 0], ["Li", "1a", 0.0671, 0.5179, 0.693], ["Li", "1a", 0.2531, 0.372, 0.4439], ["Li", "1a", 0.3321, 0.8987, 0.1466], ["Li", "1a", 0.4472, 0.822, 0.5247], ["Li", "1a", 0.8816, 0.0698, 0.626], ["Zr", "1a", 0.4097, 0.3533, 0.8415], ["Zr", "1a", 0.504, 0.3111, 0.1606], ["Zr", "1a", 0.641, 0.6765, 0.2137], ["Zr", "1a", 0.688, 0.2208, 0.9347], ["Zr", "1a", 0.8284, 0.5843, 0.9829], ["Zr", "1a", 0.9142, 0.5366, 0.2982], ["H", "1a", 0.6702, 0.4378, 0.0778], ["Cl", "1a", 0.0349, 0.7494, 0.8838], ["Cl", "1a", 0.1045, 0.2546, 0.5785], ["Cl", "1a", 0.136, 0.7068, 0.2302], ["Cl", "1a", 0.1928, 0.1841, 0.9122], ["Cl", "1a", 0.2226, 0.635, 0.5644], ["Cl", "1a", 0.2945, 0.1443, 0.2615], ["Cl", "1a", 0.3541, 0.6056, 0.9695], ["Cl", "1a", 0.4063, 0.0852, 0.6575], ["Cl", "1a", 0.4552, 0.5494, 0.3347], ["Cl", "1a", 0.5064, 0.0332, 0.0178], ["Cl", "1a", 0.5617, 0.5028, 0.7143], ["Cl", "1a", 0.5986, 0.9395, 0.3773], ["Cl", "1a", 0.7314, 0.9541, 0.7703], ["Cl", "1a", 0.7666, 0.3929, 0.4319], ["Cl", "1a", 0.8192, 0.8592, 0.1245], ["Cl", "1a", 0.8765, 0.3454, 0.8122], ["Cl", "1a", 0.9206, 0.8065, 0.4879], ["Cl", "1a", 0.9765, 0.2883, 0.1739]], "relaxed_in": "r²SCAN", "starting_structure": "a calculated one from the Materials Project"}, "values": {"formation_energy_with_its_atom_put_in_its_element_eV": 2.13, "element_as": "ω-Zr (space group P6/mmm, lower in r²SCAN than its usual form)", "change_of_net_moment_muB": null}, "ground_state": {"method": "r²SCAN", "program": "dft", "energy_above_hull_meV_per_atom": 8, "magnetic_order": "ferromagnetic", "kind_of_order_is_decided_in_this_method": false}, "notes_on_the_results": {"notes": ["Of the sites that DFT relaxed, the cheapest is Zr3. With no atom moved, it would take 4.24 eV in a run without spin, and perhaps far less with spin.", "Relaxing moves the nearest atoms: 1 H by 0.77 Å outwards; 5 Cl by between 1.81 Å inwards and 0.35 Å outwards. That counts only the distance from the site, and the whole move is up to 3.56 Å. The distances that shorten by 0.4 Å or more, to under 3.6 Å, are 3 Cl–Zr from 5.43 to 2.64 Å, 1 Cl–Zr from 5.51 to 2.70 Å, 2 Li–Li from 3.88 to 3.42 Å, 2 Cl–Cl from 3.50 to 3.08 Å, 1 Cl–Cl from 3.61 to 3.08 Å, 1 Cl–H from 5.04 to 2.34 Å and 4 more, which may include new bonds.", "It changes the crystal's net moment by −2.00 μB. The supercell loses most of its net moment, so a lone defect's effect on the moment may be very different. The crystal's gap in r²SCAN is 0.46 eV, and the vacancy leaves 6.0 electrons in it, about 0.2 eV above the valence band.", "A learned potential (PET-OMat) gave DFT its first guesses. It also pushed the atoms around this vacancy to look for other minima, and the lowest that it reached in that way led DFT to a higher form. 30 further starting structures for DFT, on three of the sites, had a new bond or two between the vacancy's anions, or one anion moved into the empty site. One of the second kind gave the lowest form. Such a starting structure might lower another site too. Also relaxed: Zr6 from a starting structure with an anion in the empty site, 0.02 eV higher (its largest move is Cl's 3.55 Å, its shortest new contact is H–Zr at 1.89 Å and its highest filled level lies about 0.2 eV above the valence band); Zr5 from a starting structure with an anion in the empty site, 0.05 eV higher (its largest move is Cl's 3.54 Å, its shortest new contact is Cl–H at 2.32 Å and its highest filled level lies about 0.2 eV above the valence band); Zr5 from a starting structure with an anion in the empty site, 0.21 eV higher (its largest move is Li's 2.15 Å and its shortest new contact is Cl–Li at 2.36 Å); Zr6 from a starting structure with an anion in the empty site, 0.21 eV higher; Zr3 from a pushed guess, 0.25 eV higher; Zr5 from its first guess, 0.29 eV higher; Zr6 from its first guess, 0.29 eV higher; Zr2 from a pushed guess, 0.29 eV higher; Zr4, 0.30 eV higher; Zr3 from a starting structure with bonded anions, 0.30 eV higher; Zr1 from its first guess, 0.31 eV higher; Zr3 from its first guess, 0.32 eV higher; and 10 more.", "The remaining notes are on the crystal's structure and ground state.", "The crystal's relaxation began in space group R-3 with 31 atoms in the primitive cell, and didn't keep that symmetry.", "In r²SCAN, a gap as narrow as this crystal's is often half the real one, or less."]}, "run_times": {"this_property": ["The learned potential PET-OMat, relaxations of a supercell with a vacancy (61 atoms, 6 defect positions): 5.3 min on 16 vCPUs (Intel Xeon).", "r²SCAN relaxation in a fixed cell, 50 runs (8 k-points, spin-polarised): from 80 s (61 atoms, 10 steps) to 5.5 min (61 atoms, 23 steps) on 16 vCPUs, summing to 2.2 h.", "r²SCAN single point, 13 runs: from 23 s (31 atoms, 16 k-points, spin-polarised) to 2.4 min (62 atoms, 36 k-points, spin-polarised) on 16 vCPUs (AMD EPYC), summing to 13 min.", "Together these used 41 vCPU-hours.", "Its runs, timed or not, include those on the perfect crystal, but not any shared ones behind its element's energy."]}}